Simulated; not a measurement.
{"formula": "Lu5GaS9", "space_group": "P-1", "property": "point defect", "of": {"defect": "Ga on S's site", "site": ["S", "2i", 0.3493, 0.6766, 0.2794]}, "method": {"name": "r²SCAN supercell at one k-point, searched from several starting structures in PBEsol, corrected for its size, and set against HSE06's band edges", "program": "VASP 6.6.1, with our DFT code for the band edges and the permittivity, and pydefect 0.10.1 for the correction"}, "notes": ["The remaining notes are on the crystal's structure and ground state.", "The gap in r²SCAN is typically 20 to 30% too narrow, by our tests."], "structure": {"cell": {"a": 7.745, "b": 10.045, "c": 10.147, "alpha": 106.29, "beta": 100.27, "gamma": 101.86}, "sites": [["Lu", "2i", 0.0358, 0.1891, 0.4565], ["Lu", "2i", 0.1375, 0.8537, 0.2227], ["Lu", "2i", 0.2486, 0.4896, 0.0101], ["Lu", "2i", 0.3097, 0.8218, 0.8782], ["Lu", "2i", 0.361, 0.1575, 0.7668], ["Ga", "2i", 0.3772, 0.5978, 0.4747], ["S", "2i", 0.0484, 0.6678, 0.9572], ["S", "2i", 0.0869, 0.9819, 0.8147], ["S", "2i", 0.1396, 0.3217, 0.7359], ["S", "2i", 0.1884, 0.6634, 0.6097], ["S", "2i", 0.2324, 0.0038, 0.4942], ["S", "2i", 0.3258, 0.3508, 0.3996], ["S", "2i", 0.3493, 0.6766, 0.2794], ["S", "2i", 0.418, 0.9923, 0.1545], ["S", "2i", 0.4801, 0.3338, 0.0393]], "relaxed_in": "r²SCAN", "starting_structure": "a measured one from the Crystallography Open Database"}, "values": {"host_band_gap_eV": 2.76, "stable_charges": null, "transition_levels": [{"charges": "+3/+2", "above_valence_band_eV": 0.95, "below_conduction_band_eV": 1.81}, {"charges": "+2/+1", "above_valence_band_eV": 1.31, "below_conduction_band_eV": 1.45}, {"charges": "+1/0", "above_valence_band_eV": null, "below_conduction_band_eV": null}, {"charges": "0/-1", "above_valence_band_eV": null, "below_conduction_band_eV": null}], "formation_energy_with_fermi_level_at_valence_band_top_eV": {"+3": -0.35, "+2": 0.6, "+1": 1.91, "0": null, "-1": 6.66, "-2": 9.97}, "formation_energy_with_fermi_level_in_mid_gap_eV": null, "growth_for_these_energies": {"favours_the_defect": "most", "chemical_potentials_from_elements_at_0_K_eV": {"Ga": -0.58, "S": -0.97}, "in_equilibrium_with": ["solid Lu₂S₃ (structure by analogy)", "solid GaS from the Materials Project"]}, "opposite_growth": {"chemical_potentials_from_elements_at_0_K_eV": {"Ga": -2.04, "S": 0.0}, "in_equilibrium_with": ["elemental S", "solid Lu₂S₃ (structure by analogy)"], "adds_to_formation_energy_eV": 2.43}, "unpaired_electrons": {"+3": 0, "+2": 1, "+1": 0, "0": 1, "-1": 2}, "capture_of_a_carrier": {"charge_before": 2, "captures": "electron", "zero_phonon_line_eV": 1.45, "relaxation_energy_eV": 0.53, "mean_phonon_energy_meV": 26, "huang_rhys_factor": 20.7, "classical_barrier_to_nonradiative_capture_eV": 0.4, "emission_peak_if_radiative_eV": 0.92, "emission_width_at_300_K_eV": 0.41}}, "ground_state": {"method": "r²SCAN", "program": "our DFT code", "energy_above_hull_meV_per_atom": 0, "magnetic_order": "none"}, "notes_on_the_results": {"notes": ["Charges from +3 to −3 were calculated, in a supercell of 60 atoms whose images lie 11.4 Å apart. There, at one mean-value k-point, away from Γ, VASP relaxed 26 defect structures with PBEsol, and then, with r²SCAN, the best at each charge that the defect held. A relaxation stops, often at its first step in the second functional, once it is predicted to gain under 4 meV more in the first or 8 meV in the second, and that gain is counted. One that runs out of steps may have up to 50 meV left. The size correction (after Kumagai and Oba) uses a static permittivity of 12.2 to 13.5 by axis. Of three sites it is on the one that is lowest at a charge of −3, by 0.93 and 0.94 eV in PBEsol. Its other charges were started only there, and on another site its levels may differ. Of the nine sites that S has, only three were calculated.", "Aligned by the mean electrostatic potential, HSE06's valence-band top lies 0.39 eV below r²SCAN's, and its conduction-band bottom 0.20 eV above r²SCAN's, whose gap is 2.17 eV with the supercell's settings. Unless it is said below, a deep level stays put while those edges move, so its depth changes by that edge's shift.", "At a charge of −1, with two unpaired electrons and 41% of the atoms' spin on one Ga, it has 1 Ga at 2.35 Å and 3 Lu at 2.82 to 2.86 Å, where S had 1 Ga at 2.32 Å and 3 Lu at 2.70 to 2.76 Å. At a charge of +1, it has 1 Ga at 2.42 Å, 2 S at 2.57 Å and 2 Lu at 2.89 to 2.95 Å, where S had 1 Ga at 2.32 Å and 3 Lu at 2.70 to 2.76 Å (of which 1 Lu is now 4.28 Å away), and lies 1.4 Å off the site. At a charge of +2, with one unpaired electron and 46% of the atoms' spin on two Ga, it has 2 S at 2.44 Å and 1 Ga at 2.50 Å, where S had 1 Ga at 2.32 Å and 3 Lu at 2.70 to 2.76 Å (of which 3 Lu are now 3.03 to 4.59 Å away), and lies 1.7 Å off the site. At a charge of +3, it has 3 S at 2.48 to 2.54 Å and 1 Ga at 2.56 Å, where S had 1 Ga at 2.32 Å and 3 Lu at 2.70 to 2.76 Å (of which 3 Lu are now 3.76 to 5.54 Å away), and lies 2.6 Å off the site. At a charge of 0 the defect has the localised electron. 40% of its orbital is on one Ga, with 22% in all on two Lu nearby. The Ga's 2 bonds to S, of 2.57 Å, lengthen by between 0.92 and 0.96 Å. The angle between those two bonds closes from 96° to 70°.", "At a charge of +2 the defect can capture an electron from the conduction-band bottom, which frees 1.45 eV. The atoms then move, by 3.6 amu^½ Å in mass-weighted distance, and give 0.53 eV to phonons, so the emission peaks at 0.92 eV. Of that relaxation, 0.18 eV is the correction for the cell's size, mostly for the ions' polarisation beyond it. The motion and its forces are only those within the cell. By the forces that set off that motion, the phonons' mean energy is 26 meV, and so the Huang–Rhys factor is 21. That makes the band 0.27 eV wide at half its height in the cold, and 0.41 eV at 300 K. The two states' parabolas cross 0.40 eV up, which is the classical barrier to capture without light. Any error in HSE06's gap passes into these energies. Stiff modes rule the phonons' mean energy, so the Huang–Rhys factor is a lower bound. In our tests in GaN, this method's emission peaks were 0.15 to 0.9 eV too low.", "At a charge of 0 the electron is loosely trapped. In our tests such ones came out up to 1.1 eV deeper than in HSE06, so that charge's energy and levels aren't settled. That charge may be the lowest in mid-gap, so the energy there isn't settled. A separate search, for the crystal's doping limits, found this defect lower, with a formation energy at the valence-band top of −1.11 eV at a charge of +5 and −0.53 eV at +3, though perhaps on another site. So a stable charge or a level may be missing or wrong here.", "These numbers aren't settled, and are only for information. The charges that came out stable are +3, +2, +1, 0 and −1. With the Fermi level at the valence-band top, the formation energy came out at 4.21 eV at a charge of 0 and 13.27 eV at −3. A localised carrier's energy is from an orbital of the distorted cell without it, and moves with its band edge from r²SCAN to HSE06. Counted from the valence-band top, the runs put the level (+1/0) at 2.30 eV and the level (0/−1) at 2.45 eV. In mid-gap the formation energy came out at 3.29 eV.", "With the Fermi level less than 0.12 eV above the valence-band top its energy is below zero, so it would form until it had pushed the Fermi level back.", "At a charge of −2, where it isn't stable, the last carriers may be the band's own, which only so small a cell holds near the defect. No charge more positive than +3 was calculated, though it may reach one, so a level may be missing, and the formation energy too high. Each charge's spin was chosen at a k-point that splits degenerate levels, and in PBEsol unless another came close there, so a higher one may be the true one. At a charge of +3 it has moved so far that it is really an interstitial beside a vacancy. Only the nearest neighbours are listed, so longer bonds may be left out. HSE06 often makes so wide a gap too narrow, by a few tenths of an eV or, in the widest, by over 2 eV, so levels may lie further from one edge or both than is given, and one just inside the true gap may be missed. The edges' error also passes into the formation energies of charged states, and of those with a shallow or localised carrier."], "on_the_method": {"known_error": "This sort of defect wasn't checked systematically, but donors' levels deeper than 0.1 eV were 0.4 eV from measured ones on average, and anion vacancies' 0.6 eV; formation energies were 0.5 eV off for Schottky and Frenkel pairs, nearly all in halides, and a like calculation of neutral oxygen vacancies was 0.8 eV off."}}, "run_times": {"this_property": ["Our DFT code, r²SCAN single point (30 atoms, 12 k-points): 46 s on 4 vCPUs (Intel Xeon).", "Our DFT code, HSE06 single point (30 atoms, 12 k-points): 3.4 min on 32 vCPUs (Intel Xeon).", "Our DFT code, r²SCAN single point with band energies (30 atoms, 36 k-points, bands at 4 k-points): 12 s on 16 vCPUs (AMD EPYC).", "Our DFT code, r²SCAN DFPT Γ-point phonons, permittivity and Born charges with their ground state (30 atoms, 36 k-points, further k-points of its own for the field's response): 5.4 min on 16 vCPUs (AMD EPYC).", "pydefect, finite-size charge corrections, 34 runs: 1 to 4 s each on 4 vCPUs, summing to 83 s.", "Its runs, timed or not, include those on the perfect crystal, and any on an element, but not those behind its hull of competing phases."]}}